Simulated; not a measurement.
{"formula": "BaCuSnAs2", "space_group": "C2/m", "property": "relaxed structure and formation energy", "method": {"name": "r²SCAN+rVV10", "program": "dft"}, "notes": ["The values with spin–orbit coupling rest on a further run, with no atom moved. All the others leave it out.", "The hull is built from a list of measured and predicted phases of these elements, in the same method. Most of those were relaxed by a learned potential and then loosely by DFT, which in a few left the potential's cell as it was.", "In our tests the cohesive energies of 22 transition metals missed by 0.4 eV per atom on average, and a compound carries its elements' errors in proportion.", "The states at the Fermi level are averaged over about 0.1 eV.", "A label such as As1 counts that element's sites, in the structure's order.", "Our list of phases has no other structure of this formula, so none was compared."], "structure": {"cell": {"a": 13.235, "b": 4.136, "c": 9.493, "beta": 105.97}, "sites": [["Ba", "4i", 0.1146, 0, 0.2346], ["Cu", "4i", 0.1979, 0, 0.9068], ["Sn", "4i", 0.4264, 0, 0.3431], ["As", "4i", 0.1915, 0, 0.6249], ["As", "4i", 0.3843, 0, 0.0375]], "relaxed_in": "r²SCAN+rVV10", "before_relaxation": {"source": "a calculated one from the Alexandria database", "space_group": "C2/m", "cell": {"a": 13.237, "b": 4.21, "c": 9.638, "beta": 105.24}, "sites": [["Ba", "4i", 0.1132, 0, 0.2283], ["Cu", "4i", 0.1965, 0, 0.8979], ["Sn", "4i", 0.424, 0, 0.3442], ["As", "4i", 0.1954, 0, 0.6187], ["As", "4i", 0.3835, 0, 0.0393]]}}, "values": {"formation_energy_eV_per_atom": -0.573, "energy_above_hull_meV_per_atom": 75, "cohesive_energy_eV_per_atom": 3.76, "band_gap_eV": 0.0, "states_at_fermi_level_per_eV_per_atom": 0.43, "unenhanced_sommerfeld_coefficient_mJ_per_K2_per_mol_of_atoms": 1.02, "density_g_per_cm3": 6.24, "volume_Å3_per_atom": 24.98, "magnetic_order": "none", "formation_energy_with_spin_orbit_eV_per_atom": -0.572, "band_gap_with_spin_orbit_eV": 0.0, "states_at_fermi_level_with_spin_orbit_per_eV_per_atom": 0.42, "dimensions_of_bonding": 3, "is_polar": false, "nearest_neighbours_Å": {"Cu–As": 2.44, "Sn–As": 2.66, "Ba–As": 3.28}, "neighbours": {"Ba": "7 As at 3.28 to 3.73 Å, 1 Cu at 3.57 Å and 2 Sn at 3.60 Å [1 more As at 4.46 Å]", "Cu": "4 As (1 at 2.44, 2 at 2.46 and 1 at 2.65 Å) and 2 Cu at 2.82 Å [CuAs₄ tetrahedron, angles 105 to 114°]", "Sn": "3 As (2 at 2.66 and 1 at 2.80 Å) and 1 Sn at 3.08 Å [SnAs₃, with angles of 99 and 102°]", "As1": "1 Cu at 2.65 Å, 2 Sn at 2.66 Å and 3 Ba (2 at 3.28 and 1 at 3.56 Å)", "As2": "3 Cu (1 at 2.44 and 2 at 2.46 Å), 1 Sn at 2.80 Å and 4 Ba (2 at 3.31 and 2 at 3.73 Å)"}, "shortest_distances_of_other_pairs_Å": {"Cu–Sn": 3.23}, "lowest_mixture_of_other_formulas": [{"formula": "BaSn2As2", "space_group": "R-3m", "share_of_atoms": 0.5, "formation_energy_eV_per_atom": -0.662, "structure_is_by_analogy": true}, {"formula": "Ba2Cu3As4", "space_group": "Ibam", "share_of_atoms": 0.45, "formation_energy_eV_per_atom": -0.704, "structure_is_by_analogy": true}, {"formula": "Cu", "share_of_atoms": 0.05}], "energy_above_that_mixture_meV_per_atom": 75}, "notes_on_the_results": {"notes": ["DFT reaches this structure both by itself and after a learned potential has taken the relaxation's first steps. No distortion of lower symmetry was looked for, except any that an order of spins or orbitals brings, so the crystal may be unstable against one.", "Through its 7 As, Ba shares faces with 3 Ba, edges with 4 Ba, 4 Cu and 1 Sn, and corners with 7 Cu and 8 Sn. Through its 4 As, Cu shares edges with 4 Ba, 2 Cu and 2 Sn, and corners with 7 Ba, 2 Cu (Cu–As–Cu 114°) and 1 Sn. Through its 3 As, Sn shares edges with 1 Ba and 2 Cu, and corners with 8 Ba, 1 Cu and 2 Sn (Sn–As–Sn 102°).", "The formation energy is relative to bcc Ba, fcc Cu, grey Sn and grey As.", "No lower state came from starting with parallel or opposed spins."], "on_the_method": {"known_error": "On compounds with a large volume per atom in our tests, it missed measured formation enthalpies by 0.06 eV per atom and volumes by 1.7% on average. Its competing phases and elements may have used any of our builds. Put on one zero, their energies agreed within 0.13 meV per atom in nine of ten, but about one magnetic run in fifty ended in another state."}}, "run_times": {"relaxation_and_ground_state": ["The learned potential PET-MAD, first guess at the structure, which DFT may not use (10 atoms): 14 s on 4 vCPUs (Intel Xeon).", "r²SCAN+rVV10 single point, 3 runs (10 atoms): from 15 s to 32 s (both of those: 36 k-points, spin-polarised) on 4 vCPUs (Intel Xeon), summing to 75 s.", "r²SCAN+rVV10 single point, 9 runs: from 6 s (10 atoms, 144 k-points, spin-polarised, light settings) to 39 s (20 atoms, 81 k-points, spin-polarised, light settings) on 16 vCPUs, summing to 2.9 min.", "r²SCAN+rVV10 relaxation, 2 runs (10 atoms): 22 s (81 k-points, 6 steps) and 49 s (144 k-points, 9 steps) on 16 vCPUs (Intel Xeon).", "r²SCAN+rVV10 single point with band energies (10 atoms, 200 k-points, bands at 229 k-points): 35 s on 16 vCPUs (Intel Xeon).", "r²SCAN+rVV10 single point with density of states (10 atoms, 96 k-points, 768-point k-mesh for the density of states): 21 s on 16 vCPUs (Intel Xeon).", "r²SCAN+rVV10+SOC single point with density of states (10 atoms, 96 k-points, 768-point k-mesh for the density of states): 72 s on 16 vCPUs (Intel Xeon).", "Together these used 1.7 vCPU-hours."]}}